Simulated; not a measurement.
{"formula": "Sr4Pd5PtP6", "space_group": "Immm", "property": "optical response and colour of a metal", "method": {"name": "r²SCAN", "program": "dft", "known_error": "In our tests on 21 metals, its reflectance near 633 nm missed the measured one by 4 percentage points in the median, but by 19 to 28 in copper, TiN and AuAl₂, and in an earlier test by 38 in VN."}, "notes": ["The spectrum is that of independent particles, without local fields or spin–orbit coupling. The free electrons' damping isn't calculated, but taken as 0.1 eV. The transitions between bands are smeared by 0.1 eV, and their lifetimes, which would smooth peaks and dips, are left out.", "A reflectance is a flat surface's at normal incidence, and the colour is that of its mirror reflection in daylight. They and ε are means over polarisations. The film is free-standing and has that mean ε, and the sunlight is AM1.5G. The sphere is far smaller than the wavelength, and a value for a range is a mean over photon energy. The dip is the lowest clear local minimum from 390 to 750 nm, and its place is only rough.", "The lowest plasmon is taken as the first energy at which ε₁ rises through zero with an ε₂ under 2, or under 5 if that zero is sharp. The strongest peak of energy loss can lie far higher. Over 8 eV ε₁ often grazes zero, so the plasmon can be many eV wide, and another zero could have counted. Its energy hasn't been tested against measurement."], "values": {"unscreened_plasma_energy_of_free_electrons_eV": 3.03, "least_unscreened_plasma_energy_over_polarisations_eV": 1.92, "polarisation_of_plasmon_and_onset": "along a", "lowest_plasmon_eV": 14.56, "interband_onset_eV": null, "reflectance_percent": {"450 nm": 37, "550 nm": 35, "633 nm": 39, "650 nm": 40}, "permittivity_at_633_nm": {"ε1": 2.0, "ε2": 10}, "dip_in_reflectance": {"wavelength_nm": 540, "reflectance_percent": 35}, "interband_ε2": {"0.5 eV": 27, "0.75 eV": 25, "1 eV": 19, "1.25 eV": 12, "1.5 eV": 14, "2 eV": 9.9, "3 eV": 9.1, "5 eV": 6.4}, "colour_CIELAB": {"L*": 67, "a*": 4, "b*": -1, "C*": 4}, "sunlight_absorbed_by_an_opaque_piece_percent": 55, "daylight_through_a_10_nm_film_percent": 42, "width_of_hyperbolic_range_eV": 0.0, "absorption_of_a_small_sphere_in_water_um2_per_um3": {"400 to 700 nm": 16, "700 to 1350 nm": 9.4}, "mean_interband_ε2_from_800_to_2500_nm": 19}, "structure": {"cell": {"a": 4.232, "b": 4.191, "c": 34.386}, "sites": [["Sr", "4i", 0, 0, 0.3225], ["Sr", "4j", 0.5, 0, 0.4273], ["Pd", "2a", 0, 0, 0], ["Pd", "4j", 0.5, 0, 0.1098], ["Pd", "4j", 0.5, 0, 0.2495], ["Pt", "2c", 0.5, 0.5, 0], ["P", "4i", 0, 0, 0.1456], ["P", "4i", 0, 0, 0.2113], ["P", "4j", 0.5, 0, 0.0401]], "relaxed_in": "r²SCAN", "starting_structure": "a calculated one, made by putting other elements into a structure from the Materials Project or the Crystallography Open Database and relaxing it with the learned potential PET-OMat"}, "ground_state": {"method": "r²SCAN", "program": "dft", "energy_above_hull_meV_per_atom": 24, "magnetic_order": "none"}, "notes_on_the_results": {"notes": ["The free electrons' plasma energy is 3.03 eV (3.5 along a, 3.4 along b and 1.9 along c). The plasmon is given for light polarised along a, where the crystal conducts best. That polarisation's ε₁ first rises through zero at 1.17 eV, but with an ε₂ of 11 that is too damped to count as a plasmon. The lowest zero that is sharp, or has little loss, is the plasmon at 14.56 eV.", "For light polarised along a, the ε₂ of the transitions between bands is already over 1 at 0.3 eV, the lowest energy that is looked at, so no onset is given. A clear window, in which it stays under 1 just above the plasmon, is looked for only where the plasmon lies under 5 eV.", "At 633 nm, by axis, ε is 1.9 + 11i along a, 5.3 + 6.2i along b and −1.2 + 14i along c. Depending on the polarisation, it reflects 40% along a, 28% along b and 50% along c, a contrast of 23 points by the unrounded values.", "The absorption of a small sphere of it in water has no strong, clear peak between 0.5 and 5 eV, but rises to 45 μm² per μm³ by 5 eV. The sphere's plasmon needs ε₁ near −3.5 and a small ε₂.", "From 2.61 eV to 3.55 eV, ε₁ is negative for one polarisation and positive for another, and that is the widest of several such stretches. But to count as hyperbolic it has to be larger in size than ε₂ in both, and no such range is 0.05 eV wide. Within that stretch it comes nearest at 3.16 eV, where ε is 3.9 + 7.3i along a, 8.0 + 12i along b and −4.3 + 7.8i along c."]}, "run_times": {"this_property": ["r²SCAN single point with independent-particle optics (16 atoms, 192 k-points, 96-point k-mesh for the optics, 230 bands, k·p interpolation between the k-points): 4.2 min on 4 vCPUs (AMD EPYC)."]}}